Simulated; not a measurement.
{"fragment": "CH2CCHCCH2", "formula": "C5H5", "face": "NiAl(110)", "about": "Part of a network of reactions for the thermal atomic layer deposition of NiAl on itself. The slab was cut from the crystal at rev-vdW-DF2's lattice (a = 2.881 Å), and is 6.2 Å thick, with its lowest 50% of atoms held and Al and Ni outermost. In rev-vdW-DF2 it had the lowest surface energy of 8 endings of 5 low-index faces that aren't polar, each in its smallest cell, at chemical potentials midway between those of the film's equilibria with its two neighbouring solids. In rev-vdW-DF2's tests of this slab with Cl, CO and an adatom, a finer k-mesh than the energies' moved an energy of adsorption by up to 0.02 eV (1.2%), a wider cell (where the site was the same) by 0.01 eV (1.1%), and more held layers by 0.04 eV (2.9%), where the percentages are of those energies' mean size.", "method": "Plane-wave PAW DFT. rev-vdW-DF2 made the structures and vibrations, from starts that learned potentials proposed, and r²SCAN+rVV10, optB88-vdW and RPBE are single points on those structures. optB88-vdW is close kin to rev-vdW-DF2, so their agreement shows little, and RPBE has no dispersion, so it binds large fragments too weakly. A star marks what is adsorbed. Each fragment is alone in its cell on a clean face, where a film that grows is crowded and rough. Energies are electronic, with no zero-point energy unless they say so. The slab is Al32Ni32, with its lowest 32 atoms held, in a cell of 0.94 nm² by 22.5 Å, with a dipole correction. Its k-mesh is 2×2 shifted for structures and 3×3 for energies, which are extrapolated from a Gaussian smearing of 0.2 eV. Each energy had a search for lower electronic states. rev-vdW-DF2's also tested for a magnet, and the other methods have spin only where it found one. Free molecules and solids were relaxed in rev-vdW-DF2 too, in cells and meshes of their own, and each method has one cutoff for them and the slab. Atoms count as bonded within 1.22 times the sum of their covalent radii plus 0.1 Å, and hollows of different stacking aren't told apart. Wavenumbers are with the slab held still, so by the reduced mass the stretch of a bond to one of its atoms is too low, by up to about half where that atom is much the lighter.", "search": "The learned potential PET-MAD relaxed 112 starts, which were made by docking it at random sites. It then tried 96 changes to the lowest. Another learned potential relaxed 144 more starts. DFT relaxed 2 of the proposed structures.", "known_errors": ["Against 9 binding energies of H, O and small molecules on Ru, Rh and Ir, derived from measurements, the mean absolute error was 0.33 eV (29% of the mean size) in rev-vdW-DF2, 0.49 (43%) in r²SCAN+rVV10, 0.33 (29%) in optB88-vdW and 0.29 (25%) in RPBE. In rev-vdW-DF2, all of them were too strong. RPBE's error is mostly that of NH₃ and two alkanes, which it binds too weakly or not at all. In rev-vdW-DF2, 7 differences between them of over 0.2 eV (0.61 on average) were 25% off, and 100% had the right sign. So rev-vdW-DF2 missed our pass mark (0.2 eV and 25%, with differences under 50% off and 85% right in sign). Trends between faces are barely tested. No measured case had a halogen, a precursor or a large ligand, or was on Mo or a compound.", "A random 75 early fragments were searched again, about three times as hard and from another seed. In rev-vdW-DF2 that found a state over 0.1 eV lower (3% of a mean formation energy) in 6 of them, by at most 0.8 eV. The larger ones among them had had about 50 to 65 starts on PET-MAD, where later ones have 112."], "first_starts_that_became_something_else_on_PET-MAD": {"cyclo[C(CH2)C(CH2)CH]*": 1}, "formation_energy_eV": {"reaction": "5 CH4(g) → CH2CCHCCH2* + 7.5 H2(g)", "rev-vdW-DF2": 5.79, "r²SCAN+rVV10": 6.28, "optB88-vdW": 5.79, "RPBE": 7.62, "range": "1.83 eV, 29% of their mean size (0.49 eV without RPBE)", "signs": "agree"}, "in_rev-vdW-DF2": {"bonded": "C to 1 Ni (×3); C to 1 Al and 1 Ni (×2)", "bonds_to_the_slab_Å": {"C1–Ni(s)": [2.06], "C4–Al(s)": [2.0], "C4–Ni(s)": [2.29], "C5–Ni(s)": [2.04], "C7–Al(s)": [2.0], "C7–Ni(s)": [2.3], "C8–Ni(s)": [2.06]}, "own_bonds_Å": {"C1–C4": 1.44, "C4–C5": 1.44, "C5–C7": 1.44, "C7–C8": 1.44}, "bader_charge_e": -1.78, "bader_charges_e": {"C1": -0.16, "C4": -0.69, "C5": -0.13, "C7": -0.69, "C8": -0.16}, "work_function_eV": {"clean": 4.89, "with_it": 4.47}, "d_band_centre_of_the_bonded_atoms_when_clean_eV": -1.53, "largest_move_of_a_slab_atom_Å": 0.22, "wavenumbers_cm-1": "104 181 184 292 325 356 401 449 467 507 540 672 675 853 887 910 930 993 1099 1152 1197 1234 1338 1430 1433 2935 2949 2949 3036 3036", "poses_and_their_eV_above_it_on_the_structures_mesh": [["C to 1 Ni (×3); C to 1 Al and 1 Ni (×2)", 0.0], ["C to 1 Ni (×2); C to 2 Al and 1 Ni; C to 1 Al; C to 1 Al and 1 Ni", 0.23]], "structure_Å": "C1 0.00 0.00 1.96; H2 0.75 -0.48 2.60; H3 -1.02 -0.22 2.30; C4 0.27 1.33 1.47; C5 1.47 2.03 1.84; H6 2.11 1.58 2.62; C7 1.73 3.40 1.47; C8 2.89 4.09 1.96; H9 2.76 5.13 2.29; H10 3.60 3.54 2.61; Ni(s) 0.07 -0.49 -0.04; Al(s) -0.98 2.03 0.08; Ni(s) 1.82 1.78 -0.15; Al(s) 0.65 4.34 0.08; Ni(s) 3.38 4.19 -0.04"}, "run_times": ["a search for a fragment's poses with the learned potential PET-MAD (74 atoms): 352 s on 16 vCPUs (AMD EPYC).", "relaxations with a learned potential, and not DFT (74 atoms): 24 s on one shared H100.", "rev-vdW-DF2 relaxation of a slab, 3 runs (64 to 74 atoms): 23 to 53 s each on 16 vCPUs (AMD EPYC).", "rev-vdW-DF2 single point on a slab, with a search for lower electronic states, 3 runs (64 to 74 atoms): 11 to 165 s each on 16 vCPUs (AMD EPYC).", "r²SCAN+rVV10 single point on a slab, with a search for lower electronic states, 2 runs (64 to 74 atoms): 71 to 103 s each on 16 vCPUs (AMD EPYC).", "optB88-vdW single point on a slab, with a search for lower electronic states, 2 runs (64 to 74 atoms): 18 to 41 s each on 16 vCPUs (AMD EPYC).", "RPBE single point on a slab, with a search for lower electronic states, 2 runs (64 to 74 atoms): 17 to 30 s each on 16 vCPUs (AMD EPYC).", "rev-vdW-DF2 force constants of an adsorbate by finite differences in the DFT code, 2 runs (74 atoms): 312 to 329 s each on 16 vCPUs (AMD EPYC)."]}